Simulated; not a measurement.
{"formula": "TaNbW2", "space_group": "F-43m", "property": "plasma frequency and Fermi velocity", "method": {"name": "r²SCAN", "program": "The DFT code and BoltzTraP2 26.3.1", "known_error": "In our tests on 28 metals, its plasma frequencies missed the measured ones by 13% in the median and were mostly too high, most of all in the magnets Fe and FeSn, at 1.7 and 2.6 times the measured."}, "notes": ["BoltzTraP2 interpolated the bands from 120 irreducible k-points. The sums over the Fermi surface are at 300 K, without spin–orbit coupling. The plasma frequency is Drude's, unscreened. All electrons are taken to have one mean free path λ, which isn't calculated. Correlations that make electrons heavier are left out."], "values": {"plasma_frequency_eV": 7.89, "rms_fermi_velocity_1e5_m_per_s": 7.31, "resistivity_times_mean_free_path_1e-16_ohm_m2": 6.5}, "structure": {"cell": {"a": 6.447}, "sites": [["Ta", "4a", 0, 0, 0], ["Nb", "4c", 0.25, 0.25, 0.25], ["W", "4b", 0.5, 0.5, 0.5], ["W", "4d", 0.75, 0.75, 0.75]], "relaxed_in": "r²SCAN", "starting_structure": "a calculated one from the Open Quantum Materials Database"}, "ground_state": {"method": "r²SCAN", "program": "dft", "energy_above_hull_meV_per_atom": 27, "magnetic_order": "none"}, "notes_on_the_results": {"notes": ["On their own k-mesh, these sums have 0.75 states per eV and atom at the Fermi level."]}, "run_times": {"this_property": ["r²SCAN single point with band energies, 3 runs (4 atoms, 9×9×9 k-mesh): from 6 s (bands at 47 k-points) to 15 s (bands at 320 k-points) on 4 vCPUs (AMD EPYC), summing to 29 s.", "BoltzTraP2, band interpolation and Boltzmann transport, 2 runs (4 atoms, 5 bands): 11 s (47 irreducible k-points) and 11 s (120 irreducible k-points) on 4 vCPUs (AMD EPYC).", "Together these used 3.4 vCPU-minutes."]}}